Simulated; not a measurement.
{"formula": "Ni2CuZn8", "space_group": "C2/m", "property": "orbital make-up of the electronic states", "method": {"name": "r²SCAN, with Löwdin's projections of the states", "program": "our DFT code", "known_error": "In our tests on 61 crystals, our DFT code and VASP agreed within 0.05 eV on a centre and 1 point on a share nine times in ten, but another choice of orbitals often changes a share by 10 to 60% of itself, and typically moves a centre by 0.1 eV, or by 0.3 for an early metal's d and 0.7 for a metal's p."}, "notes": ["Our DFT code projects the states on free atoms' orbitals, made orthogonal by Löwdin's method, and our own script averages over energy, so counts and shares are approximate.", "A shell's centre is the mean energy of the middle 80% of its filled states, over all its element's atoms, and its marks are the means around their 10% and 90% points. Its count includes its share of the bonds, so a formally empty shell has one too.", "In our tests against measurement (in arXiv:1505.05245 and arXiv:2007.11150), r²SCAN put the d states of Zn and Cd 1.6 to 3.2 eV too high.", "Energies are from the Fermi level, and states are counted down to −12 eV, or −17 for Zn 3d. A shell may have gaps between its marks, so its centre is a mean and needn't be a level. Weight in a distant band can pull a mark far out, and the centre too.", "Densities of states are of both spins, and are converged to about 5%, except beside narrow peaks and in dips. Those at the Fermi level are averaged over about 0.1 eV, so beside a steep edge they take in its tail."], "caution": "Some of these results are doubtful; see the notes after them.", "structure": {"cell": {"a": 13.033, "b": 3.8, "c": 6.038, "beta": 110.06}, "sites": [["Ni", "4i", 0.2764, 0, 0.3546], ["Cu", "2a", 0, 0, 0], ["Zn", "4i", 0.1032, 0, 0.4565], ["Zn", "4i", 0.1805, 0, 0.9111], ["Zn", "4i", 0.3553, 0, 0.7996], ["Zn", "4i", 0.4561, 0, 0.2707]], "relaxed_in": "r²SCAN", "starting_structure": "a calculated one from the Alexandria database"}, "values": {"filled_shells": {"Ni 3d": {"electrons_per_atom": 9.1, "centre_eV": -1.83, "lower_mark_eV": -3.2, "upper_mark_eV": -1.0}, "Cu 3d": {"electrons_per_atom": 9.8, "centre_eV": -3.58, "lower_mark_eV": -4.6, "upper_mark_eV": -2.8}, "Zn 3d": {"electrons_per_atom": 10.0, "centre_eV": -7.86, "lower_mark_eV": -8.5, "upper_mark_eV": -7.2}}, "states_at_the_fermi_level_per_eV_per_atom": 0.31, "mean_states_per_eV_per_atom_in_ranges_from_the_fermi_level": {"−1.5 to 0 eV": 0.6, "−0.3 to 0 eV": 0.29, "0 to 0.3 eV": 0.29, "0 to 1.5 eV": 0.24}, "shares_at_the_fermi_level_percent": {"Ni 3d": 30, "Cu 3d": 2, "Zn 3d": 2, "the rest": 66}, "states_at_the_fermi_level_per_eV_per_atom_of_its_element": {"Ni 3d": 0.52, "Cu 3d": 0.067, "Zn 3d": 0.007}}, "ground_state": {"method": "r²SCAN", "program": "our DFT code", "energy_above_hull_meV_per_atom": 57, "magnetic_order": "none"}, "notes_on_the_results": {"notes": ["Within 1.5 eV of the Fermi level the density of states, per eV and atom and averaged over about 0.1 eV, is highest (1.49) at the lower end of that range. Within 1.5 eV of the Fermi level it is lowest (0.20) at +0.90 eV.", "The rest of the states lies in shells that aren't named, such as most elements' outer s, or in no orbital, as between the atoms. At the Fermi level it is so large that the named shells are a poor description. Most metals' empty p shells aren't projected on, so their neighbours' counts and shares take in part of that weight."]}, "run_times": {"this_property": ["Our DFT code, r²SCAN single point with density of states (11 atoms, 600 k-points, 3,888-point k-mesh for the density of states): 72 s on 16 vCPUs (AMD EPYC)."]}}